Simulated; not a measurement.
{"formula": "Ca5LaPd6", "space_group": "Cmmm", "property": "relaxed structure and formation energy", "method": {"name": "r²SCAN", "program": "dft", "known_error": "On alloys and other crystals with few anions or none in our tests, it missed measured formation enthalpies by 0.05 eV per atom and volumes by 1.5% on average. Its competing phases and elements may have used any of our builds. Put on one zero, their energies agreed within 0.13 meV per atom in nine of ten, but about one magnetic run in fifty ended in another state."}, "notes": ["A learned potential took the relaxation's first steps, and DFT finished it. No distortion of lower symmetry was looked for, except any that an order of spins or orbitals brings, so the crystal may be unstable against one.", "The hull is built from a list of measured and predicted phases of these elements, in the same method. Most of those were relaxed by a learned potential and then loosely by DFT, which in a few left the potential's cell as it was.", "In our tests the cohesive energies of 22 transition metals missed by 0.4 eV per atom on average, and a compound carries its elements' errors in proportion.", "The states at the Fermi level are averaged over about 0.1 eV.", "A label such as Ca1 counts that element's sites, in the structure's order.", "The formation energy is relative to fcc Ca, double hcp La and fcc Pd (ferromagnetic in r²SCAN, unlike the real metal; the moments lower that metal by about 10 meV per Pd atom).", "Our list of phases has no other structure of this formula, so none was compared."], "structure": {"cell": {"a": 5.005, "b": 14.957, "c": 7.103}, "sites": [["Ca", "2a", 0, 0, 0], ["Ca", "4i", 0, 0.3331, 0], ["Ca", "4j", 0, 0.3285, 0.5], ["La", "2d", 0, 0, 0.5], ["Pd", "4l", 0, 0.5, 0.2559], ["Pd", "8n", 0, 0.1636, 0.2486]], "relaxed_in": "r²SCAN", "before_relaxation": {"source": "a calculated one from the Alexandria database", "space_group": "Cmmm", "cell": {"a": 5.03, "b": 15.024, "c": 7.178}, "sites": [["Ca", "2a", 0, 0, 0], ["Ca", "4i", 0, 0.3331, 0], ["Ca", "4j", 0, 0.3289, 0.5], ["La", "2d", 0, 0, 0.5], ["Pd", "4l", 0, 0.5, 0.2558], ["Pd", "8n", 0, 0.1635, 0.2501]]}}, "values": {"formation_energy_eV_per_atom": -0.697, "energy_above_hull_meV_per_atom": 12, "cohesive_energy_eV_per_atom": 3.94, "band_gap_eV": 0.0, "states_at_fermi_level_per_eV_per_atom": 0.27, "unenhanced_sommerfeld_coefficient_mJ_per_K2_per_mol_of_atoms": 0.63, "density_g_per_cm3": 6.11, "volume_Å3_per_atom": 22.16, "magnetic_order": "none", "dimensions_of_bonding": 3, "is_polar": false, "nearest_neighbours_Å": {"Ca–Pd": 3.02, "La–Pd": 3.03}, "neighbours": {"Ca1": "8 Pd (4 at 3.02 and 4 at 3.09 Å), 4 Ca at 3.53 Å and 2 La at 3.55 Å", "Ca2": "8 Pd (4 at 3.06 and 4 at 3.09 Å) and 6 Ca (4 at 3.53 and 2 at 3.55 Å)", "Ca3": "8 Pd (2 at 3.05, 4 at 3.08 and 2 at 3.10 Å), 4 Ca (2 at 3.43 and 2 at 3.55 Å) and 2 La at 3.58 Å", "La": "8 Pd (4 at 3.03 and 4 at 3.04 Å) and 6 Ca (2 at 3.55 and 4 at 3.58 Å)", "Pd1": "2 La at 3.04 Å, 6 Ca (4 at 3.09 and 2 at 3.10 Å) and 6 Pd (1 at 3.47, 4 at 3.50 and 1 at 3.63 Å)", "Pd2": "7 Ca at 3.02 to 3.09 Å, 1 La at 3.03 Å and 6 Pd at 3.50 to 3.60 Å"}, "lowest_mixture_of_other_formulas": [{"formula": "CaPd", "space_group": "Cmcm", "share_of_atoms": 0.667, "formation_energy_eV_per_atom": -0.67, "structure_is_by_analogy": true}, {"formula": "CaLaPd2", "space_group": "Amm2", "share_of_atoms": 0.333, "formation_energy_eV_per_atom": -0.787, "structure_is_from": "Alexandria"}], "energy_above_that_mixture_meV_per_atom": 12}, "notes_on_the_results": {"notes": ["The relaxed crystal is itself among the listed phases, one from Alexandria.", "No lower state came from starting with parallel spins."]}, "run_times": {"relaxation_and_ground_state": ["The learned potential PET-MAD, first guess at the structure, which DFT may not use (12 atoms): 18 s on 4 vCPUs (AMD EPYC).", "r²SCAN single point, 5 runs (12 atoms): from 16 s (144 k-points, light settings) to 34 s (320 k-points) on 4 vCPUs (AMD EPYC), summing to 2.0 min.", "r²SCAN relaxation, 2 runs (12 atoms, 4 steps): 13 s (144 k-points) and 20 s (320 k-points) on 16 vCPUs (AMD EPYC).", "r²SCAN single point with band energies (12 atoms, 162 k-points, bands at 190 k-points): 15 s on 16 vCPUs (AMD EPYC).", "Together these used 22 vCPU-minutes."]}}